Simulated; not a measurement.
{"formula": "ScMn10Si2", "space_group": "Cmcm", "property": "plasma frequency and Fermi velocity", "method": {"name": "r²SCAN", "program": "The DFT code and BoltzTraP2 26.3.1", "known_error": "In our tests on 28 metals, its plasma frequencies missed the measured ones by 13% in the median and were mostly too high, most of all in the magnets Fe and FeSn, at 1.7 and 2.6 times the measured."}, "notes": ["BoltzTraP2 interpolated the bands from 704 irreducible k-points. The sums over the Fermi surface are at 300 K, without spin–orbit coupling. The plasma frequency is Drude's, unscreened. All electrons are taken to have one mean free path λ, which isn't calculated. Correlations that make electrons heavier are left out.", "These are the figures of the magnetic order that is given, and can change much with that order.", "The remaining notes are on the crystal's structure and ground state.", "r²SCAN can give a metal moments that are too large, or that the real one lacks, and can choose the wrong order.", "r²SCAN's large moments on Mn made several metals' volumes over 5% too large in our tests."], "caution": "The crystal's structure or ground state is in some doubt; see the notes after the results.", "structure": {"cell": {"a": 8.731, "b": 9.869, "c": 8.48}, "sites": [["Sc", "4c", 0, 0.1157, 0.25], ["Mn", "8e", 0.2254, 0, 0], ["Mn", "8f", 0, 0.1516, 0.5946], ["Mn", "8f", 0, 0.385, 0.0747], ["Mn", "8g", 0.14, 0.6243, 0.25], ["Mn", "8g", 0.2603, 0.871, 0.25], ["Si", "8d", 0.25, 0.25, 0]], "relaxed_in": "r²SCAN", "starting_structure": "a calculated one from the Alexandria database"}, "values": {"plasma_frequency_eV": 1.36, "rms_fermi_velocity_1e5_m_per_s": 1.15, "resistivity_times_mean_free_path_1e-16_ohm_m2": 32.9, "lowest_plasma_frequency_eV": 1.03, "highest_plasma_frequency_eV": 1.51, "resistivity_times_mean_free_path_along_best_axis_1e-16_ohm_m2": 27.5, "resistivity_times_mean_free_path_along_worst_axis_1e-16_ohm_m2": 52.7, "spin_polarisation_of_current_percent": 8}, "ground_state": {"method": "r²SCAN", "program": "dft", "energy_above_hull_meV_per_atom": 49, "magnetic_order": "ferrimagnetic", "kind_of_order_is_decided_in_this_method": false}, "notes_on_the_results": {"notes": ["The plasma frequency is 1.51 eV along c, 1.49 along b and 1.03 along a, with a root mean square of 1.36.", "The resistivity times λ is 27.5 × 10⁻¹⁶ Ω m² along c, 27.9 along b and 52.7 along a, with a harmonic mean of 32.9.", "The mean plasma frequency is 1.00 eV for the majority spin and 0.92 eV for the minority spin, which add in squares. In these sums the two spins have 0.33 and 0.43 states per eV and atom, with root-mean-square velocities of 1.28 and 1.03 × 10⁵ m/s. With one relaxation time, the current's spin polarisation is 8%, in favour of the majority spin.", "The remaining notes are on the crystal's structure and ground state.", "The magnetic order is undecided, since the runs disagree on how the lowest states rank.", "In its magnetic order, a distortion shifts atoms by up to 0.06 Å, which is averaged out in the structure that is given."]}, "run_times": {"this_property": ["r²SCAN single point with band energies, 12 runs (26 atoms, 256 k-points, spin-polarised): from 95 s (bands at 42 k-points) to 3.6 min (bands at 260 k-points) on 16 vCPUs, summing to 32 min.", "BoltzTraP2, band interpolation and Boltzmann transport, 4 runs (26 atoms): from 4 s (23 bands, 42 irreducible k-points) to 12 s (24 bands, 704 irreducible k-points) on 4 vCPUs (Intel Xeon), summing to 26 s.", "Together these used 8.6 vCPU-hours."]}}